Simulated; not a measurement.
{"formula": "Pd3Bi2Sb2", "space_group": "C2/m", "property": "electric field gradients and quadrupole couplings", "method": {"name": "r²SCAN", "program": "our DFT code", "known_error": "In our tests on 74 crystals, 83 quadrupole couplings of various elements lay typically 10% from the measured ones, and within 25% four times in five, though small ones can be far off."}, "notes": ["The gradients are for atoms at rest. Vzz is the tensor's principal value of largest size. A coupling is the size of eQVzz/h, for the isotope's tabulated quadrupole moment Q (Stone, IAEA, INDC(NDS)-0833, 2021, and for Bi arXiv:2503.19488). A site's number counts its element's sites in the structure's order. The gradients are calculated with harder PAW data than usual, which can change the gradients at elements other than Bi by about a tenth.", "Spin–orbit coupling is left out, which can move the gradients at and beside Bi and Sb. In our tests it moved some heavy elements' by next to nothing, and Bi's in Bi₂Se₃ by over half."], "caution": "Some of these results are doubtful; see the notes after them.", "values": {"sites": {"Pd1": {"Vzz_1e21_V_per_m2": -5.41, "asymmetry": 0.35, "isotope": "105Pd", "quadrupole_coupling_size_MHz": 86.4, "highest_NQR_line_MHz": 25.3}, "Pd2": {"Vzz_1e21_V_per_m2": 2.53, "asymmetry": 0.42, "isotope": "105Pd", "quadrupole_coupling_size_MHz": 40.3, "highest_NQR_line_MHz": 11.7}, "Bi": {"Vzz_1e21_V_per_m2": 25.6, "asymmetry": 0.24, "Vzz_axis": "at 73° to its shortest bond (to Pd)", "isotope": "209Bi", "quadrupole_coupling_size_MHz": 261, "highest_NQR_line_MHz": 43.3}, "Sb": {"Vzz_1e21_V_per_m2": 15.3, "asymmetry": 0.93, "isotope": "121Sb", "quadrupole_coupling_size_MHz": 200, "highest_NQR_line_MHz": 53.5}}}, "structure": {"cell": {"a": 12.984, "b": 4.161, "c": 6.05, "beta": 92.12}, "sites": [["Pd", "2a", 0, 0, 0], ["Pd", "4i", 0.2688, 0, 0.345], ["Bi", "4i", 0.3528, 0, 0.9122], ["Sb", "4i", 0.1008, 0, 0.625]], "relaxed_in": "r²SCAN", "starting_structure": "a calculated one from the Alexandria database"}, "ground_state": {"method": "r²SCAN", "program": "our DFT code", "energy_above_hull_meV_per_atom": 89, "magnetic_order": "none"}, "notes_on_the_results": {"notes": ["By Löwdin's projections, Bi's p orbital along the axis of Vzz holds 0.94 electrons, and the two across it 1.04 each on average. These counts move charge from anions to cations, so they compare only between sites with like neighbours, and to about 0.03 electron. In our tests an imbalance of under 0.2 electron followed the gradient poorly.", "The gradient at Pd1 and Pd2 is what is left of large parts that cancel. In our repeats of gradients over 0.3 × 10²¹ V/m² that passed our other checks, our DFT code's and VASP's sizes differed by over a quarter at 3 of 36 sites of Pd and 12 of 55 of Pt.", "At Pd1, Pd2 and Sb, a coarser mesh of k-points may change the gradient by up to a quarter, or by 0.04 × 10²¹ V/m² where it is small.", "Where the asymmetry is near 1, Vzz's sign and axis say little."]}, "run_times": {"this_property": ["Our DFT code, r²SCAN single point with electric field gradients, 2 runs (7 atoms, 800 eV cutoff): 61 s (1,200 k-points) and 1.9 min (2,560 k-points) on 16 vCPUs (Intel Xeon).", "Our DFT code, r²SCAN single point (7 atoms, 540 k-points): 20 s on 16 vCPUs (Intel Xeon).", "Together these used 51 vCPU-minutes."]}}